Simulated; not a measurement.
{"formula": "CaTaO2N", "space_group": "Pmc2_1", "property": "spin–orbit splittings at the band edges", "method": {"name": "r²SCAN with spin–orbit coupling", "program": "dft", "known_error": "In our tests on 11 semiconductors with no atom heavier than tellurium, r²SCAN's split-off energies were typically 5% under the measured ones (in Carrier and Wei, arXiv:cond-mat/0403409), while its gaps are usually too narrow, and its spin splittings have had only one test against measurement (Sakano et al., arXiv:1205.3005)."}, "notes": ["The bands, and so the gap, were made self-consistent with spin–orbit coupling, with no atom moved.", "Coordinates of k are in the reciprocal axes of the conventional cell.", "The remaining notes are on the crystal's structure and ground state.", "The gap in r²SCAN is typically 20 to 30% too narrow, by our tests."], "caution": "The crystal's structure or ground state is in some doubt; see the notes after the results.", "structure": {"cell": {"a": 7.788, "b": 5.559, "c": 5.667}, "sites": [["Ca", "2a", 0, 0.2352, 0], ["Ca", "2b", 0.5, 0.2565, 0.0825], ["Ta", "4c", 0.2543, 0.2645, 0.5469], ["O", "2a", 0, 0.329, 0.5475], ["O", "2b", 0.5, 0.1531, 0.5026], ["O", "4c", 0.2034, 0.0378, 0.2348], ["N", "4c", 0.2953, 0.4643, 0.8154]], "relaxed_in": "r²SCAN", "starting_structure": "a calculated one from the Materials Project"}, "values": {"r²SCAN_gap_without_the_coupling_eV": 2.01, "r²SCAN_gap_with_the_coupling_eV": 1.96, "valence_top_at": "near k = (0.5, 0.08, 0)", "conduction_bottom_at": "near k = (0.04, 0, 0)", "valence_spin_splitting_meV": 4, "valence_spin_splitting_coefficient_α_eV_Å": "under 0.05", "conduction_spin_splitting_meV": 13, "conduction_spin_splitting_coefficient_α_eV_Å": 0.2}, "measured": ["Measured on CaTaO2N (alloy, Pnma): band gap 2.44 eV.", "Measured on CaTaO2N (orthorhombic perovskite, Pnma): band gap 2.4 eV (powder, diffuse reflectance).", "Measured on CaTaO2N (Pnma): optical gap 2.4 eV (powder, diffuse reflectance onset)."], "ground_state": {"method": "r²SCAN", "program": "dft", "energy_above_hull_meV_per_atom": 1, "magnetic_order": "none"}, "notes_on_the_results": {"notes": ["Without the coupling, the conduction edge at Γ has three levels within 262 meV. With it, the second pair of levels there lies 153 meV higher than the first, and the third 380 meV higher. The closest fit to one threefold level has a split-off energy of 246 meV, with the reverse of the coupling's sign in p orbitals. That doesn't count as a value, since without the coupling another level lies 421 meV higher, and the coupling here may be strong enough to mingle the two.", "Without the coupling, the valence edge isn't a threefold level that lies clear of the other bands, so it gets no split-off energy.", "Spins at the valence edge: the band's two branches lie 3.8 meV apart. The edge lies 0.094 Å⁻¹ from the zone-boundary point k = (0.5, 0, 0), where time reversal makes them meet, and 1.6 meV higher than the band there. Near that point they have no splitting that is linear in k, or one with a coefficient under 0.05 eV Å. The fit gives about 0.020, which is too small to be resolved here.", "Spins at the conduction edge: the band's two branches lie 13 meV apart. The edge lies 0.034 Å⁻¹ from Γ, where time reversal makes them meet, and 1.9 meV lower than the band there. Near Γ they part by 2αk, with a linear coefficient α of 0.20 eV Å along [1 0 0] and next to nothing across it. The spins keep mostly to one axis, along [0 1 0]. Their component along it makes up 94% of their squared length, with each direction of k weighted by its splitting squared. Rashba's pattern makes up 74% of the spins' squared length, with the same weights.", "The remaining notes are on the crystal's structure and ground state.", "Learned potentials relaxed some other structures of this formula and put them higher, and DFT didn't calculate them, so one may still be lower."]}, "run_times": {"this_property": ["r²SCAN+SOC single point with band energies (20 atoms, 36 k-points, with a search for the band edges over many further k-points): 89 s on 16 vCPUs (AMD EPYC)."]}}